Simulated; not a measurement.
{"formula": "Ba6Co7F26", "space_group": "Cm", "property": "magnetic ground state among collinear orders", "method": {"name": "r²SCAN+U (U = 2.3 eV on Co)", "program": "dft", "known_error": "On oxides and halides with a U in our tests, it told rightly whether a magnet has a net moment or is an antiferromagnet in 158 of 184, missed measured ordered moments by 0.3 μB on average, and gave an order to 10 of 11 that really have none. Its competing phases and elements may have used any of our builds. Put on one zero, their energies agreed within 0.13 meV per atom in nine of ten, but about one magnetic run in fifty ended in another state."}, "notes": ["The moments are spins alone, and a site's is that within a sphere whose radius is about 0.4 of its atom's shortest bond.", "A label such as Co5 counts that element's sites, in the structure's order.", "The crystal's structure is within 0.1 Å of space group C2/m.", "In our tests on five chlorides and bromides, the gap in r²SCAN with a U was up to 1.5 eV too narrow. We have tested no fluoride, whose gap may be several eV too narrow.", "With a U, an order of the d orbitals can distort a crystal far more than it really does."], "caution": "Some of these results are doubtful; see the notes after them.", "values": {"magnetic_order": "ferrimagnetic", "kind_of_order_is_decided_in_this_method": true, "net_moment_μB_per_formula_unit": 3.0, "magnetisation_T": 0.063, "site_moments_μB": {"Co5": -2.61, "Co6": -2.63, "Co2": 2.59, "Co3": 2.59, "Co1": 2.62, "Co4": 2.63, "F8": -0.07, "F9": -0.07, "F5": 0.04, "F2": 0.04, "F6": 0.04, "F1": 0.04, "F14": 0.03, "F12": 0.03}, "list_of_orders": [{"order": "the ground state's order (spins opposed in all of the Co2–Co6 pairs at 3.61 Å, all of the Co3–Co6 pairs at 3.61 Å, all of the Co4–Co6 pairs at 3.72 Å, all of the Co1–Co6 pairs at 3.73 Å and all of the Co1–Co5 pairs at 4.13 Å)", "energy_meV_per_magnetic_atom": -15.2}, {"order": "spins opposed in none of the Co2–Co6 pairs at 3.61 Å, none of the Co3–Co6 pairs at 3.61 Å, all of the Co4–Co6 pairs at 3.72 Å, all of the Co1–Co6 pairs at 3.73 Å and all of the Co1–Co5 pairs at 4.13 Å", "energy_meV_per_magnetic_atom": -14.0}, {"order": "spins opposed in none of the Co2–Co6 pairs at 3.61 Å, all of the Co3–Co6 pairs at 3.61 Å, all of the Co4–Co6 pairs at 3.72 Å, none of the Co1–Co6 pairs at 3.73 Å and all of the Co1–Co5 pairs at 4.13 Å", "energy_meV_per_magnetic_atom": -13.6}, {"order": "parallel spins", "energy_meV_per_magnetic_atom": 0}]}, "structure": {"cell": {"a": 19.287, "b": 5.968, "c": 12.313, "beta": 128.69}, "sites": [["Ba", "2a", 0, 0, 0], ["Ba", "2a", 0.0155, 0, 0.4922], ["Ba", "2a", 0.2111, 0, 0.4419], ["Ba", "2a", 0.5048, 0, 0.7488], ["Ba", "2a", 0.7006, 0, 0.7001], ["Ba", "2a", 0.716, 0, 0.1923], ["Co", "2a", 0.1319, 0, 0.8824], ["Co", "2a", 0.3428, 0, 0.8146], ["Co", "2a", 0.3732, 0, 0.3763], ["Co", "2a", 0.5837, 0, 0.3126], ["Co", "2a", 0.8581, 0, 0.596], ["Co", "4b", 0.3579, 0.255, 0.095], ["F", "2a", 0.2128, 0, 0.6733], ["F", "2a", 0.2436, 0, 0.2645], ["F", "2a", 0.2674, 0, 0.0103], ["F", "2a", 0.4483, 0, 0.1772], ["F", "2a", 0.4722, 0, 0.9257], ["F", "2a", 0.5033, 0, 0.5173], ["F", "2a", 0.7279, 0, 0.4372], ["F", "2a", 0.7652, 0, 0.0143], ["F", "2a", 0.9506, 0, 0.1766], ["F", "2a", 0.988, 0, 0.7573], ["F", "4b", 0.1003, 0.2617, 0.2132], ["F", "4b", 0.1038, 0.2665, 0.4471], ["F", "4b", 0.1122, 0.2306, 0.7441], ["F", "4b", 0.1155, 0.2414, 0.9776], ["F", "4b", 0.3395, 0.251, 0.6887], ["F", "4b", 0.3466, 0.2675, 0.9193], ["F", "4b", 0.3693, 0.2664, 0.271], ["F", "4b", 0.3766, 0.2523, 0.502]], "relaxed_in": "r²SCAN+U (U = 2.3 eV on Co)", "starting_structure": "a guess, made by putting other elements into another crystal's structure, and relaxing or resizing it with learned potentials"}, "ground_state": {"method": "r²SCAN+U", "program": "dft", "energy_above_hull_meV_per_atom": 2}, "notes_on_the_results": {"notes": ["By their coarse meshes of k-points, the list's energies can be several meV off.", "The crystal's relaxation began in space group Immm with 39 atoms in the primitive cell, and didn't keep that symmetry.", "Spins are parallel out to 3.04 Å, and opposed in all of the Co2–Co6 pairs at 3.61 Å and in all of the Co3–Co6 pairs at 3.62 Å. The pairs that F bridges at over 140° are Co–F–Co at 4.15 Å (163 to 171°), all opposed.", "This is the lowest state found from 51 collinear starts. The list's distances and energies, per Co, are from rougher runs with fewer k-points, on the structure relaxed from parallel spins. With the two compared states relaxed and with the full k-points, this state lies 15.6 meV per Co below parallel spins. The list leaves out further states, from −13.5 up.", "The electrons with a U may settle in several states, and this is the lowest that a search found in this cell. The orbitals with a U have less symmetry than the starting structure, and the atoms were free to follow. A run that starts from free atoms' orbitals, with high parallel spins, ends instead in another insulating state. That lies 24 meV per atom above the lowest state that a search of the orbitals finds, with both on a starting guess that a learned potential had relaxed and DFT hadn't."]}}